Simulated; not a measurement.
{"material": "YAu2", "structure_type": "space group I4/mmm", "space_group": "I4/mmm (139)", "method": "Plane-wave PAW DFT, on a perfect, fully ordered crystal. r²SCAN, PBEsol and RPBE each relaxed it at 0 K within its space group, and searched its primitive cell for a lower electronic or magnetic state. Each keeps its own lattice. The main method is r²SCAN, whose lattice and moments any further method takes, with no such search. Spin–orbit coupling is left out unless it's named. Each film or square line is a flawless single crystal at 295 K, with the bulk's bands, and with walls that are assumed to scatter every electron diffusely. Grain boundaries, liners, surface states and confinement are left out, so the narrowest widths only show that model's limit. It's solved in the relaxation-time approximation, in which each state takes the transport time of the nearest patch of the Fermi surface in the bulk's full Boltzmann solution for scattering by phonons. A mean is over 192 evenly spread orientations, as for long grains in series.", "lab_check": "This model passed its lab check on elemental metals' films. With diffuse faces the main method differed from 16 measured rises in resistivity of thin single-crystal films, of 6 elemental metals and nearly all from one laboratory, by 39% on average (12 too low), where our limit for passing is 50%, and gave about half of the one magnet's. It differed from 12 less certain values by a factor of 1.5 on average. An earlier study of this model missed a stricter limit on more films. Lines are unchecked. No compound has a firm check.", "conventional_cell_by_method": {"r²SCAN": {"a_A": 3.7261, "c_A": 9.017}, "PBEsol": {"a_A": 3.6807, "c_A": 8.9443}, "RPBE": {"a_A": 3.7905, "c_A": 9.155}}, "primitive_cell_in_r²SCAN": {"vectors_A": [[-1.8631, 1.8631, 4.5085], [1.8631, -1.8631, 4.5085], [1.8631, 1.8631, -4.5085]], "fractional_sites": [["Y", 0.0, 0.0, 0.0], ["Au", 0.3347, 0.3347, 0.0], ["Au", 0.6653, 0.6653, 0.0]]}, "largest_difference_from_a_fuller_solution_on_the_Cartesian_axes_at_5_to_20_nm_percent": {"r²SCAN": 1.8, "PBEsol": 1.6, "RPBE": 1.9, "r²SCAN with spin–orbit coupling": 1.7}, "widths_nm": [2, 3, 4, 5, 7, 10, 15, 20, 30, 50], "mean_resistivity_uohm_cm": {"r²SCAN": {"bulk": 11.0, "film": [44.5, 34.7, 29.4, 26.0, 22.0, 18.9, 16.2, 14.9, 13.5, 12.4], "line": [89.6, 63.8, 50.8, 42.9, 33.8, 26.9, 21.4, 18.7, 16.0, 13.9]}, "PBEsol": {"bulk": 10.2, "film": [42.2, 32.8, 27.8, 24.6, 20.8, 17.7, 15.2, 13.9, 12.6, 11.6], "line": [85.8, 61.0, 48.5, 40.9, 32.2, 25.5, 20.3, 17.6, 15.0, 13.0]}, "RPBE": {"bulk": 11.9, "film": [46.2, 36.1, 30.7, 27.3, 23.2, 19.9, 17.2, 15.8, 14.5, 13.4], "line": [91.7, 65.6, 52.3, 44.3, 35.1, 28.0, 22.5, 19.7, 17.0, 14.8]}, "r²SCAN with spin–orbit coupling": {"bulk": 12.5, "film": [47.4, 37.1, 31.6, 28.1, 23.9, 20.6, 17.9, 16.5, 15.1, 14.0], "line": [92.8, 66.5, 53.1, 45.1, 35.8, 28.7, 23.1, 20.4, 17.6, 15.5]}}, "least_and_most_of_the_orientations_tried_in_r²SCAN_uohm_cm": {"film": {"5 nm": [19.0, 30.9], "10 nm": [14.5, 21.6], "20 nm": [11.8, 16.6]}, "line": {"5 nm": [30.6, 48.5], "10 nm": [20.2, 29.8], "20 nm": [14.6, 20.5]}}, "by_top_face_in_r²SCAN_uohm_cm": {"(001), with the current along [100]": {"film": {"5 nm": 23.9, "10 nm": 18.5, "20 nm": 15.4}, "line": {"5 nm": 40.7, "10 nm": 26.5, "20 nm": 19.2}}, "(001), with the current at right angles to [100]": {"film": {"5 nm": 23.9, "10 nm": 18.5, "20 nm": 15.4}, "line": {"5 nm": 40.7, "10 nm": 26.5, "20 nm": 19.2}}, "(100), with the current along [010]": {"film": {"5 nm": 26.0, "10 nm": 19.2, "20 nm": 15.5}, "line": {"5 nm": 40.7, "10 nm": 26.5, "20 nm": 19.2}}, "(100), with the current at right angles to [010]": {"film": {"5 nm": 19.0, "10 nm": 14.5, "20 nm": 11.8}, "line": {"5 nm": 30.6, "10 nm": 20.2, "20 nm": 14.6}}, "(110), with the current along [1-11]": {"film": {"5 nm": 23.2, "10 nm": 16.7, "20 nm": 13.2}, "line": {"5 nm": 37.4, "10 nm": 23.5, "20 nm": 16.4}}, "(110), with the current at right angles to [1-11]": {"film": {"5 nm": 28.6, "10 nm": 20.1, "20 nm": 15.5}, "line": {"5 nm": 48.3, "10 nm": 29.4, "20 nm": 19.9}}, "(101), with the current along [010]": {"film": {"5 nm": 26.6, "10 nm": 19.5, "20 nm": 15.7}, "line": {"5 nm": 40.8, "10 nm": 26.6, "20 nm": 19.2}}, "(101), with the current at right angles to [010]": {"film": {"5 nm": 22.3, "10 nm": 16.1, "20 nm": 12.8}, "line": {"5 nm": 34.3, "10 nm": 21.9, "20 nm": 15.6}}, "(111), with the current along [1-10]": {"film": {"5 nm": 30.9, "10 nm": 21.6, "20 nm": 16.6}, "line": {"5 nm": 47.8, "10 nm": 29.6, "20 nm": 20.5}}, "(111), with the current at right angles to [1-10]": {"film": {"5 nm": 20.9, "10 nm": 15.4, "20 nm": 12.3}, "line": {"5 nm": 33.7, "10 nm": 21.5, "20 nm": 15.3}}}, "mean_resistivity_of_a_10_nm_line": {"range_across_methods_as_percent_of_their_mean": 12.0, "over_copper's_in_the_same_functional": {"r²SCAN": 3.31, "PBEsol": 3.18, "RPBE": 3.23, "r²SCAN with spin–orbit coupling": 3.53}}, "mean_resistivity_of_a_5_nm_line": {"range_across_methods_as_percent_of_their_mean": 9.6, "over_copper's_in_the_same_functional": {"r²SCAN": 2.96, "PBEsol": 2.85, "RPBE": 2.87, "r²SCAN with spin–orbit coupling": 3.11}}, "run_times": ["r²SCAN relaxation of the crystal, with a search for lower electronic states, in the DFT code (3 atoms): 160 s on 32 vCPUs (AMD EPYC).", "PBEsol relaxation of the crystal, with a search for lower electronic states, in the DFT code (3 atoms): 249 s on 32 vCPUs (AMD EPYC 9755).", "RPBE relaxation of the crystal, with a search for lower electronic states, in the DFT code (3 atoms): 161 s on 32 vCPUs (Intel Xeon).", "r²SCAN phonons and phonon-limited resistivity, in the DFT code (3 atoms): 62 s on one H100.", "PBEsol phonons and phonon-limited resistivity, in the DFT code (3 atoms): 81 s on one H100.", "RPBE phonons and phonon-limited resistivity, in the DFT code (3 atoms): 57 s on one H100.", "r²SCAN with spin–orbit coupling phonons and phonon-limited resistivity, in the DFT code (3 atoms): 198 s on one H100."]}